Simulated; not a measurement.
{"fragment": "SiH3CH2CHCH2", "formula": "SiC3H8", "face": "PtSi(011)", "about": "Part of a network of reactions for the thermal atomic layer deposition of PtSi on itself. The slab was cut from the crystal at rev-vdW-DF2's lattice (a = 5.657, b = 3.626, c = 5.967 Å), and is 8.2 Å thick, with its lowest 50% of atoms held and Si outermost. In rev-vdW-DF2 it had the lowest surface energy of 37 endings of 9 low-index faces that aren't polar, each in its smallest cell, at chemical potentials midway between those of the film's equilibria with its two neighbouring solids. In rev-vdW-DF2's tests of this slab with Cl, CO and an adatom, a finer k-mesh than the energies' moved an energy of adsorption by up to 0.02 eV (1.4%), and more held layers by 0.11 eV (9.7%), where the percentages are of those energies' mean size.", "method": "Plane-wave PAW DFT. rev-vdW-DF2 made the structures and vibrations, from starts that learned potentials proposed, and r²SCAN+rVV10, optB88-vdW and RPBE are single points on those structures. optB88-vdW is close kin to rev-vdW-DF2, so their agreement shows little, and RPBE has no dispersion, so it binds large fragments too weakly. A star marks what is adsorbed. Each fragment is alone in its cell on a clean face, where a film that grows is crowded and rough. Energies are electronic, with no zero-point energy unless they say so. The slab is Pt48Si48, with its lowest 48 atoms held, in a cell of 1.58 nm² by 27.5 Å, with a dipole correction. Its k-mesh is 2×2 shifted for structures and 2×2 shifted for energies, which are extrapolated from a Gaussian smearing of 0.2 eV. Each energy had a search for lower electronic states. rev-vdW-DF2's also tested for a magnet, and the other methods have spin only where it found one. Free molecules and solids were relaxed in rev-vdW-DF2 too, in cells and meshes of their own, and each method has one cutoff for them and the slab. Atoms count as bonded within 1.22 times the sum of their covalent radii plus 0.1 Å, and hollows of different stacking aren't told apart. Wavenumbers are with the slab held still, so by the reduced mass the stretch of a bond to one of its atoms is too low, by up to about half where that atom is much the lighter.", "search": "The learned potential PET-MAD relaxed 112 starts, which were made by bringing the free molecule down onto the face, so a form that lies behind a barrier isn't among them. It then tried 64 changes to the lowest. Another learned potential relaxed 144 more starts. DFT relaxed 5 of the proposed structures.", "known_errors": ["Against 9 binding energies of H, O and small molecules on Ru, Rh and Ir, derived from measurements, the mean absolute error was 0.33 eV (29% of the mean size) in rev-vdW-DF2, 0.49 (43%) in r²SCAN+rVV10, 0.33 (29%) in optB88-vdW and 0.29 (25%) in RPBE. In rev-vdW-DF2, all of them were too strong. RPBE's error is mostly that of NH₃ and two alkanes, which it binds too weakly or not at all. In rev-vdW-DF2, 7 differences between them of over 0.2 eV (0.61 on average) were 25% off, and 100% had the right sign. So rev-vdW-DF2 missed our pass mark (0.2 eV and 25%, with differences under 50% off and 85% right in sign). Trends between faces are barely tested. No measured case had a halogen, a precursor or a large ligand, or was on Mo or a compound.", "A random 75 early fragments were searched again, about three times as hard and from another seed. In rev-vdW-DF2 that found a state over 0.1 eV lower (3% of a mean formation energy) in 6 of them, by at most 0.8 eV. The larger ones among them had had about 50 to 65 starts on PET-MAD, where later ones have 112."], "adsorption_energy_eV": {"reaction": "SiH3CH2CHCH2(g) → SiH3CH2CHCH2*", "rev-vdW-DF2": -1.7, "r²SCAN+rVV10": -2.04, "optB88-vdW": -1.72, "RPBE": -0.8, "range": "1.24 eV, 79% of their mean size (0.34 eV without RPBE)", "signs": "agree"}, "formation_energy_eV": {"reaction": "3 CH4(g) + SiH4(g) → SiH3CH2CHCH2* + 4 H2(g)", "rev-vdW-DF2": 1.34, "r²SCAN+rVV10": 1.37, "optB88-vdW": 1.28, "RPBE": 2.57, "range": "1.29 eV, 79% of their mean size (0.09 eV without RPBE)", "signs": "agree"}, "desorption": {"about": "Whole, by detailed balance with an ideal gas, assuming that every collision sticks with no barrier, on 15 sites a nm². It may react sooner. The adsorbate's atoms vibrate harmonically on a rigid slab, with imaginary modes and those under 50 cm⁻¹ raised to that, which understates the entropy of what is loosely bound.", "°C": [200, 300, 400], "rev-vdW-DF2_zero_point_change_on_adsorbing_eV": 0.04, "free_energy_of_adsorption_at_10_Pa_eV": {"rev-vdW-DF2": [-0.29, 0.0, 0.28], "r²SCAN+rVV10": [-0.62, -0.33, -0.05], "optB88-vdW": [-0.3, -0.02, 0.27], "RPBE": [0.61, 0.9, 1.18]}, "log10_rate_constant_per_s": {"rev-vdW-DF2": [0.9, 3.9, 6.0], "r²SCAN+rVV10": [-2.6, 1.0, 3.5], "optB88-vdW": [0.7, 3.8, 5.9], "RPBE": [10.5, 11.8, 12.8], "range": [13.1, 10.8, 9.3], "range_without_RPBE": [3.5, 2.9, 2.5]}}, "in_rev-vdW-DF2": {"bonded": "C to 1 Si (×2)", "bonds_to_the_slab_Å": {"C1–Si(s)": [1.93], "C4–Si(s)": [1.96]}, "own_bonds_Å": {"C1–C4": 1.57, "C4–C6": 1.54, "C6–Si9": 1.9, "Si9–H10": 1.5, "Si9–H11": 1.49, "Si9–H12": 1.49}, "bader_charge_e": -1.12, "bader_charges_e": {"C1": -0.63, "C4": -0.56, "C6": -0.66, "Si9": 2.64}, "work_function_eV": {"clean": 5.07, "with_it": 4.69}, "largest_move_of_a_slab_atom_Å": 0.24, "wavenumbers_cm-1": "48 74 97 113 161 199 288 363 463 494 560 613 673 725 792 864 887 915 922 996 1038 1089 1104 1176 1212 1269 1380 1391 2120 2149 2157 2900 2913 2929 2945 2986", "structure_Å": "C1 0.00 0.00 1.72; H2 0.94 -0.49 2.02; H3 -0.77 -0.29 2.46; C4 0.17 1.56 1.75; H5 -0.82 2.00 1.93; C6 1.13 2.03 2.87; H7 0.70 1.73 3.84; H8 1.16 3.13 2.89; Si9 2.93 1.43 2.87; H10 3.68 1.91 1.67; H11 3.01 -0.07 2.90; H12 3.58 1.97 4.10; Si(s) -0.47 -0.70 -0.01; Si(s) 0.63 2.27 -0.03"}, "run_times": ["a search for a fragment's poses with the learned potential PET-MAD (108 atoms): 783 s on 16 vCPUs (AMD EPYC).", "relaxations with a learned potential, and not DFT (108 atoms): 33 s on one shared H100.", "rev-vdW-DF2 relaxation of a slab, 6 runs (96 to 108 atoms): 43 to 998 s each on 16 vCPUs (AMD EPYC, Intel Xeon).", "rev-vdW-DF2 single point on a slab, with a search for lower electronic states, 3 runs (96 to 108 atoms): 36 to 658 s each on 16 vCPUs (AMD EPYC, Intel Xeon).", "r²SCAN+rVV10 single point on a slab, with a search for lower electronic states, 2 runs (96 to 108 atoms): 139 to 402 s each on 16 vCPUs (AMD EPYC, Intel Xeon).", "optB88-vdW single point on a slab, with a search for lower electronic states, 2 runs (96 to 108 atoms): 39 to 127 s each on 16 vCPUs (AMD EPYC, Intel Xeon).", "RPBE single point on a slab, with a search for lower electronic states, 2 runs (96 to 108 atoms): 25 to 39 s each on 16 vCPUs (AMD EPYC).", "rev-vdW-DF2 force constants of an adsorbate by finite differences in the DFT code, 2 runs (108 atoms): 711 to 2,208 s each on 16 vCPUs (AMD EPYC, Intel Xeon)."]}